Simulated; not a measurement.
{"subject": "2H-WS₂ with I on 2.08% of the S sites (7.7×10²⁰ cm⁻³)", "series": ["Dopants on 2.08% of the S sites of 2H-WS₂ (7.7×10²⁰ cm⁻³)", "I on S in 2H-WS₂"], "host": {"name": "2H-WS₂", "space_group": "P6_3/mmc", "conventional_vectors_ang": {"a": [3.17, 0.0, 0.0], "b": [-1.585, 2.746, 0.0], "c": [0.0, 0.0, 12.494]}, "about": "Its lattice was relaxed beforehand in our DFT code, with r²SCAN+rVV10. It's the bulk layered crystal, and not a monolayer. Where the cell has several layers, only one holds a dopant.", "conduction_edge_at": "0.53 of the way from Γ to K", "valence_edge_at": "Γ"}, "cell": {"about": "One neutral dopant in a periodic cell with the undoped lattice, so the dopants form an ordered array, all of them substitutional, with no pairs, clusters or compensating defects. It doesn't show whether so much can be dissolved, or how much of it would be active in a real sample. In particular, one neutral dopant can't form a negative DX centre by taking another's electron.", "formula": "W24S47I", "nearest_dopants_apart_ang": 11.0, "vectors_ang": [[0.0, -10.983, 0.0], [-9.511, -5.491, 0.0], [0.0, 0.0, -12.494]]}, "structure": {"method": "r²SCAN+rVV10 in VASP 6.6.1 (our patched build), on a k-mesh of 3×3×3, through Γ, with our own optimiser. PBEsol first relaxed 6 starts with no symmetry in a cell of 72 atoms: the dopant on its site, with its neighbours moved out or in, with a bond broken in either of two ways, and shaken. r²SCAN+rVV10 then relaxed the lowest few there, each with the symmetry that it nearly had, and the best once more with no symmetry and a bond stretched. A form with less symmetry is taken only if it's lower by about 0.03 eV. In r²SCAN+rVV10, a dopant whose valence differs from the replaced atom's began with a moment, and unless one is given lost it, or was lower without it. A hybrid's own relaxation, which wasn't run, might trap a carrier that this leaves free.", "site": "S site, beside 3 W", "point_group": "3m", "keeps_the_site's_symmetry": true, "dopant's_move_ang": 0.42, "bonds_ang": ["W 2.760", "W 2.760", "W 2.760"], "the_replaced_atom's_bonds_ang": ["W 2.409", "W 2.409", "W 2.409"], "atoms_near_the_dopant_ang": ["I 0.000 0.000 0.000", "W 0.000 1.891 2.011", "W -1.637 -0.945 2.011", "W 1.637 -0.945 2.011", "S -1.610 -2.780 0.448", "S 3.212 -0.004 0.448", "S 1.610 -2.780 0.448", "S -3.212 -0.005 0.448", "S -1.602 2.784 0.448", "S 1.602 2.784 0.448", "S 0.000 1.844 -2.739", "S -1.597 -0.922 -2.739", "S 1.597 -0.922 -2.739", "S 0.000 0.000 3.502", "W 3.157 1.823 2.021", "W 0.000 -3.646 2.021", "W -3.157 1.823 2.021"]}, "lattice_strain": {"method": "r²SCAN+rVV10 in VASP 6.6.1 (our patched build): the doped cell's stress, less the undoped cell's and corrected for the plane waves' cutoff and the forces left on its atoms, over the host's stiffness. This is the strain that would free the cell, to first order, averaged over the dopant's orientations. It includes the free carriers' own effect. The bands below are at the undoped lattice, and the gap's further change is the undoped host's under this strain, in r²SCAN+rVV10.", "known_error": "Against measured lattices, for 17 dopants in Si, Ge, diamond, GaAs, GaSb and two oxides, the median error in the strain over the dopants' density was 0.25 Å³, or 9%, with every sign right, which passed our check. In those oxides, Nb's in SrTiO₃ was 1% too large, and Sn's in In₂O₃ 37% too small. It has no layered host.", "mean_linear_strain_percent": 0.401, "by_axis_percent": {"across c": 0.119, "along c": 0.964}, "linear_strain_over_the_dopants'_density_ang3": 5.23, "gap's_further_change_eV": 0.049}, "bands": {"method": "Each method is a self-consistent run in VASP 6.6.1 (our patched build) on the structure above, with a Gaussian smearing of 0.08 eV and no spin–orbit coupling. Our own script unfolds its orbitals by projecting them on the host's Bloch states. A doped cell's band edge is where most of the weight of the host's edge state has gone, so the dopant's own states may lie in the gap beyond it. Where the dopant splits degenerate states, an edge or valley is the mean of those that fold onto one k-point of the cell. Changes are from the same cell with no dopant, and an edge's own shift is against the mean potential at the cores of the host's atoms beyond the dopant's neighbours. A share on an atom is that of the weight within all the atoms' spheres. Carriers count as free where over half of their orbital (or 35%, if that gives a whole number of them) lies on the host's few states nearest the edge, or nearly all on its nearest dozen, and the edge itself holds some. Two filled orbitals that share one such state evenly count as one. The plane waves reach 330 eV, with the PAW files I_GW, S_GW and W_sv. The array folds host states near the conduction edge onto each other, and the dopant's self-consistent potential mixes them. The scattering potential is the root-mean-square matrix element between those that first become nearly level, about 0.00 eV from the edge and 0.66 Å⁻¹ apart, times the cell's volume. Where a second band is nearly level at the same wavevector, the mean includes the element with it too, which may be zero by symmetry. In the Born approximation the rate of scattering between them goes as its square. It isn't a mobility, and says nothing of scattering between other states. It's left out where the dopant mixes them strongly with further levels.", "known_error": "Which of a dopant's carriers are bound, and its own levels, weren't checked against measurements, and one dopant in a cell can't be a mixture of charge states. Mo on 6.25% of In₂O₃'s In sites has no free electrons here in HSE06, though measured Mo-doped films have 2 to 5×10²⁰ cm⁻³. In our tests on F in ZnO and Al in Si, a cutoff of 620 eV with finer grids moved the meta-GGAs' change of gap, Fermi level and mass by at most 1%. For Al in 54 atoms of Si, a finer k-mesh moved HSE06's by 3%, 1% and under 1%. The array's shape matters. For 147 dopants in two shapes of cell, scaled to one concentration, r²SCAN's change of gap differed by a median of 0.012 eV (28% of it), and for one in ten by over 0.04 eV, or more than its own size.", "r²SCAN, a meta-GGA": {"k_mesh": "5×5×5, through Γ", "spin": "It was started with a moment, and lost it.", "outcome": "The dopant mixes so strongly with the host's conduction band that its electrons are neither clearly free nor clearly bound, so they are given no number, Fermi level or mass.", "undoped_gap_eV": 1.149, "gap_change_eV": -0.083, "conduction_edge": {"shift_eV": -0.102, "weight_kept_percent": 92, "on_the_dopant_percent": 2.5, "split_between": [{"shift_eV": -0.252, "weight_percent": 30}, {"shift_eV": -0.052, "weight_percent": 36}, {"shift_eV": 0.007, "weight_percent": 25}]}, "valence_edge": {"shift_eV": -0.02, "weight_kept_percent": 99, "on_the_dopant_percent": 0.2}, "next_valleys": [{"band": "conduction", "at": "0.25 of the way from K to H", "from_the_edge_when_undoped_eV": 0.168, "change_eV": 0.119}], "conduction_band_at_the_level_that_one_electron_for_each_dopant_would_reach": {"slope_over_the_undoped_band's": 0.99, "at_each_pair_of_k_points": [0.95, 1.0, 1.0], "with_only_the_seven_nearest_put_down_to_the_array": 0.99, "with_the_array's_own_slowing": 0.91, "weight_kept_percent": 87, "on_the_dopant_percent": 1.7, "mostly_in_its_shell": "p", "on_the_replaced_atom_when_undoped_percent": 0.5}, "scattering_potential_for_electrons_eV_ang3": 63.0, "notes": ["It may also have a state with a moment, as another method does. Their energies weren't compared."]}, "TASK, a meta-GGA made for band gaps": {"k_mesh": "5×5×5, through Γ", "spin": "It was started with a moment, and the array's moments are all parallel. An edge's level is the two spins' mean.", "outcome": "The dopant mixes so strongly with the host's conduction band that its electrons are neither clearly free nor clearly bound, so they are given no number, Fermi level or mass.", "undoped_gap_eV": 1.374, "gap_change_eV": -0.096, "conduction_edge": {"shift_eV": -0.115, "weight_kept_percent": 87, "on_the_dopant_percent": 2.6, "split_in_the_majority_spin_between": [{"shift_eV": -0.299, "weight_percent": 27}, {"shift_eV": -0.069, "weight_percent": 35}, {"shift_eV": -0.003, "weight_percent": 24}], "minority_spin_over_majority_eV": 0.016}, "valence_edge": {"shift_eV": -0.018, "weight_kept_percent": 99, "on_the_dopant_percent": 0.2, "minority_spin_over_majority_eV": 0.007}, "next_valleys": [{"band": "conduction", "at": "0.25 of the way from K to H", "from_the_edge_when_undoped_eV": 0.022, "change_eV": 0.14}], "scattering_potential_for_electrons_eV_ang3": 67.0}, "LAK, a meta-GGA made for gaps and bonding": {"k_mesh": "5×5×5, through Γ", "spin": "It was started with a moment, and the array's moments are all parallel. An edge's level is the two spins' mean.", "outcome": "The dopant mixes so strongly with the host's conduction band that its electrons are neither clearly free nor clearly bound, so they are given no number, Fermi level or mass.", "moment_bohr_magnetons": {"in_the_dopant's_sphere": 0.02, "in_its_neighbours'": 0.22}, "undoped_gap_eV": 1.193, "gap_change_eV": -0.078, "conduction_edge": {"shift_eV": -0.098, "weight_kept_percent": 91, "on_the_dopant_percent": 2.5, "split_in_the_majority_spin_between": [{"shift_eV": -0.283, "weight_percent": 28}, {"shift_eV": -0.055, "weight_percent": 35}, {"shift_eV": 0.005, "weight_percent": 27}], "minority_spin_over_majority_eV": 0.021}, "valence_edge": {"shift_eV": -0.02, "weight_kept_percent": 98, "on_the_dopant_percent": 0.2, "minority_spin_over_majority_eV": 0.013}, "next_valleys": [{"band": "conduction", "at": "0.25 of the way from K to H", "from_the_edge_when_undoped_eV": 0.163, "change_eV": 0.117}], "conduction_band_at_the_level_that_one_electron_for_each_dopant_would_reach": {"slope_over_the_undoped_band's": 0.98, "at_each_pair_of_k_points": [0.95, 1.0, 0.99], "with_only_the_seven_nearest_put_down_to_the_array": 0.99, "with_the_array's_own_slowing": 0.94, "weight_kept_percent": 88, "on_the_dopant_percent": 1.8, "mostly_in_its_shell": "p", "on_the_replaced_atom_when_undoped_percent": 0.5}, "scattering_potential_for_electrons_eV_ang3": 63.0}, "no_result": {"HSE06": "It wasn't run in this cell."}}, "run_times": ["PBEsol relaxation of a doped cell in VASP, 6 runs (72 atoms): 632 to 1,005 s each on 8 vCPUs (AMD EPYC).", "r²SCAN+rVV10 relaxation of a doped cell in VASP, 3 runs (72 atoms): 856 to 4,834 s each on 32 vCPUs (AMD EPYC).", "r²SCAN bands of the doped cell in VASP, 2 runs (72 atoms): 1,352 to 2,343 s each on 32 vCPUs (AMD EPYC, Intel Xeon).", "r²SCAN+rVV10 stress of the doped cell in VASP (72 atoms): 4,141 s on 32 vCPUs (AMD EPYC).", "r²SCAN+rVV10 stress of the undoped cell in VASP (72 atoms): 1,370 s on 32 vCPUs (AMD EPYC).", "r²SCAN bands of the undoped cell in VASP (72 atoms): 733 s on 32 vCPUs (AMD EPYC).", "r²SCAN bands of the undoped cell with carriers in a uniform background in VASP (72 atoms): 1,342 s on 32 vCPUs (AMD EPYC).", "TASK bands of the doped cell in VASP (72 atoms): 2,748 s on 32 vCPUs (AMD EPYC).", "TASK bands of the undoped cell in VASP (72 atoms): 1,008 s on 32 vCPUs (AMD EPYC).", "TASK bands of the undoped cell with carriers in a uniform background in VASP (72 atoms): 920 s on 32 vCPUs (Intel Xeon).", "LAK bands of the doped cell in VASP (72 atoms): 1,891 s on 32 vCPUs (AMD EPYC).", "LAK bands of the undoped cell in VASP (72 atoms): 1,253 s on 32 vCPUs (AMD EPYC).", "LAK bands of the undoped cell with carriers in a uniform background in VASP (72 atoms): 775 s on 32 vCPUs (Intel Xeon)."]}